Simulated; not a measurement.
{"formula": "ScZr2Ru4Al", "space_group": "R-3m", "property": "Bader charges", "method": {"name": "r²SCAN, with Bader's analysis of the density", "program": "our DFT code", "known_error": "In our tests on over 100 crystals, our DFT code's and VASP's mean charges of an element differed by 0.01 e in the median, and by about 0.3 e at most, in perchlorates, where our DFT code's match a calculation with all the electrons."}, "notes": ["A Bader charge is not an oxidation state: in a salt it's usually smaller, and in an alloy it also counts how the atoms share the space.", "Our own script averages the atoms' charges, and gives any maximum of the density on a bond between two like atoms of a non-metal or metalloid to those atoms.", "Electrons between the atoms, as in an electride, count as an atom's unless the density has a maximum there."], "structure": {"cell": {"a": 4.501, "c": 21.92}, "sites": [["Sc", "3a", 0, 0, 0], ["Zr", "6c", 0, 0, 0.2463], ["Ru", "6c", 0, 0, 0.1257], ["Ru", "6c", 0, 0, 0.3773], ["Al", "3b", 0, 0, 0.5]], "relaxed_in": "r²SCAN", "starting_structure": "a calculated one from the Alexandria database"}, "values": {"mean_charges_e": {"Sc": 1.51, "Zr": 1.54, "Ru": -1.54, "Al": 1.55}, "mean_basin_volumes_Å3": {"Sc": 9.7, "Zr": 12.6, "Ru": 21.4, "Al": 7.7}}, "ground_state": {"method": "r²SCAN", "program": "our DFT code", "energy_above_hull_meV_per_atom": 9, "magnetic_order": "none"}, "run_times": {"this_property": ["Our DFT code, r²SCAN single point with Bader charges (8 atoms, 864 k-points): 18 s on 4 vCPUs (AMD EPYC)."]}}